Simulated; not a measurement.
{"formula": "Rb4CuCd3F12", "space_group": "I4/mmm", "property": "magnetic ground state among collinear orders", "method": {"name": "r²SCAN+U (U = 3 eV on Cu)", "program": "dft", "known_error": "It can choose the wrong order, or give one to a crystal that really has none, and on three antiferromagnets of divalent Cu in our tests, r²SCAN with a U made the strongest coupling 1.3 to 1.9 times the measured one. Its competing phases and elements may have used any of our builds. Put on one zero, their energies agreed within 0.13 meV per atom in nine of ten, but about one magnetic run in fifty ended in another state."}, "notes": ["The moments are spins alone, and a site's is that within a sphere whose radius is about 0.4 of its atom's shortest bond.", "A label such as F2 counts that element's sites, in the structure's order.", "In our tests on five chlorides and bromides, the gap in r²SCAN with a U was up to 1.5 eV too narrow. We have tested no fluoride, whose gap may be several eV too narrow.", "With a U, an order of the d orbitals can distort a crystal far more than it really does."], "caution": "Some of these results are doubtful; see the notes after them.", "values": {"magnetic_order": "ferromagnetic", "kind_of_order_is_decided_in_this_method": false, "net_moment_μB_per_formula_unit": 1.0, "magnetisation_T": 0.036, "site_moments_μB": {"Cu": 0.82, "F2": 0.04}, "list_of_orders": [{"order": "spins opposed in half of the Cu–Cu pairs at 7.51 Å", "energy_meV_per_magnetic_atom": -0.1}, {"order": "spins opposed in all of the Cu–Cu pairs at 7.51 Å", "energy_meV_per_magnetic_atom": 0.0}, {"order": "parallel spins", "energy_meV_per_magnetic_atom": 0}, {"order": "no moments", "energy_meV_per_magnetic_atom": 1099}]}, "structure": {"cell": {"a": 8.721, "c": 8.586}, "sites": [["Rb", "8f", 0.25, 0.25, 0.25], ["Cu", "2a", 0, 0, 0], ["Cd", "2b", 0, 0, 0.5], ["Cd", "4c", 0, 0.5, 0], ["F", "4d", 0, 0.5, 0.25], ["F", "4e", 0, 0, 0.2255], ["F", "8i", 0.2426, 0, 0], ["F", "8j", 0.2527, 0.5, 0]], "relaxed_in": "r²SCAN+U (U = 3 eV on Cu)", "starting_structure": "a calculated one from the Alexandria database"}, "ground_state": {"method": "r²SCAN+U", "program": "dft", "energy_above_hull_meV_per_atom": 13}, "notes_on_the_results": {"notes": ["By their coarse meshes of k-points, the list's energies can be several meV off.", "The crystal's relaxation began in space group Im-3m with 20 atoms in the primitive cell, and didn't keep that symmetry.", "The magnetic order is undecided, since the lowest states are too close to rank with confidence. One of them has opposed spins and no net moment, and the values are for another. The spins lie 7.5 Å or more apart and hardly couple, so they would be paramagnetic at all but the lowest temperatures.", "No state is clearly lower than this one, of those found from four collinear starts. The list's distances and energies, per Cu, are from rougher runs with fewer k-points, on the structure relaxed from parallel spins. With the full k-points, and relaxed only where that promised a gain, the best other state lies 0.1 meV per Cu lower. That is so slight that parallel spins are shown by convention. The gap depends on the order: in r²SCAN+U and on the same k-points, another state, with opposed spins and no net moment, has a gap that is 0.11 eV wider. In the list, the state at +1099 is a metal.", "The electrons with a U may settle in several states, and this is the lowest that a search found in this cell. The orbitals with a U have less symmetry than the starting structure, and the atoms were free to follow. A run that starts from free atoms' orbitals, with high parallel spins, ends instead in a metal. That lies 29 meV per atom above the lowest state that a search of the orbitals finds, with both on a starting guess that a learned potential had relaxed and DFT hadn't."]}}